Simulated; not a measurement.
{"formula": "CsLaMgTe3", "space_group": "Cmcm", "property": "spin–orbit splittings at the band edges", "method": {"name": "r²SCAN with spin–orbit coupling", "program": "dft", "known_error": "In our tests on 11 semiconductors with no atom heavier than tellurium, r²SCAN's split-off energies were typically 5% under the measured ones (in Carrier and Wei, arXiv:cond-mat/0403409), while its gaps are usually too narrow, and its spin splittings have had only one test against measurement (Sakano et al., arXiv:1205.3005)."}, "notes": ["The bands, and so the gap, were made self-consistent with spin–orbit coupling, with no atom moved.", "The crystal has an inversion, which with time reversal keeps every level twofold, so no band's spins are split.", "Coordinates of k are in the reciprocal axes of the conventional cell.", "The remaining notes are on the crystal's structure and ground state.", "The gap in r²SCAN+rVV10 is typically 20 to 30% too narrow, by our tests.", "With spin–orbit coupling a gap in r²SCAN+rVV10 is usually too narrow, so it needn't be nearer the real one than the gap without."], "caution": "Some of these results are doubtful; see the notes after them.", "values": {"r²SCAN_gap_without_the_coupling_eV": 2.23, "r²SCAN_gap_with_the_coupling_eV": 2.02, "valence_top_at": "Γ", "conduction_bottom_at": "zone-boundary point k = (0, 1, 0)", "valence_spin_splitting_meV": 0, "valence_spin_splitting_coefficient_α_eV_Å": 0, "conduction_spin_splitting_meV": 0, "conduction_spin_splitting_coefficient_α_eV_Å": 0}, "structure": {"cell": {"a": 4.676, "b": 16.559, "c": 12.324}, "sites": [["Cs", "4c", 0, 0.2568, 0.25], ["La", "4a", 0, 0, 0], ["Mg", "4c", 0, 0.5396, 0.25], ["Te", "4c", 0, 0.9402, 0.25], ["Te", "8f", 0, 0.3723, 0.5592]], "relaxed_in": "r²SCAN+rVV10", "starting_structure": "a calculated one from the Alexandria database"}, "ground_state": {"method": "r²SCAN+rVV10", "program": "dft", "energy_above_hull_meV_per_atom": 8, "magnetic_order": "none"}, "notes_on_the_results": {"notes": ["Without the coupling, the valence edge at Γ has three levels within 94 meV. With it, the second pair of levels there lies 48 meV lower than the first, and the third 181 meV lower. The closest fit to one threefold level has a split-off energy of 142 meV. That doesn't count as a value, since without the coupling another level lies only 64 meV beyond them, and may be among those pairs.", "Without the coupling, the conduction edge isn't a threefold level that lies clear of the other bands, so it gets no split-off energy."]}, "run_times": {"this_property": ["r²SCAN single point, 2 runs (12 atoms): 22 s (24 k-points) and 35 s (96 k-points) on 4 vCPUs (Intel Xeon).", "r²SCAN single point with band energies (12 atoms, 24 k-points, bands at 48 k-points): 12 s on 16 vCPUs (Intel Xeon).", "r²SCAN single point with band energies (12 atoms, 24 k-points, bands at 8 k-points): 27 s on 4 vCPUs (Intel Xeon).", "r²SCAN+SOC single point with band energies (12 atoms, 24 k-points, with a search for the band edges over many further k-points): 34 s on 16 vCPUs (Intel Xeon).", "Together these used 18 vCPU-minutes."]}}